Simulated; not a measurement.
{"formula": "HfO2", "space_group": "Pca2_1", "property": "point defect", "of": {"defect": "Mo on Hf's site"}, "method": {"name": "r²SCAN supercell at one k-point, searched from several starting structures in PBEsol, relaxed in VASP, given its energies by single points in our DFT code, corrected for its size, and set against HSE06's band edges, with VASP's changes of energy in a larger supercell of 192 atoms", "program": "VASP 6.6.1 for the supercells' structures, with our DFT code for their energies, our DFT code for the band edges and the permittivity, and pydefect 0.10.1 for the correction", "known_error": "Twenty-nine levels of Ti to Cu, nearly all in tetrahedral semiconductors, were 0.2 eV from measured ones on average, but both in gaps of over 3.5 eV were 0.8 too high; formation energies were 0.5 eV off for Schottky and Frenkel pairs, nearly all in halides, and a like calculation of neutral oxygen vacancies was 0.8 eV off; those tests had no larger supercell and no 4d or 5d guest. All those tests but the oxygen vacancies' had VASP's energies for the supercells, and not our DFT code's. The cells weren't relaxed again in our DFT code, which would usually change the energies only slightly. A capture's relaxation and emission peak are more sensitive to that."}, "notes": ["Charges from +2 to −4 were calculated, in a supercell of 96 atoms whose images lie 10.5 Å apart. There, at one mean-value k-point, away from Γ, VASP relaxed 61 defect structures with PBEsol, and then, with r²SCAN, the best at each charge that the defect held. A relaxation stops, often at its first step in the second functional, once it is predicted to gain under 4 meV more in the first or 8 meV in the second, and that gain is counted. One that runs out of steps may have up to 50 meV left. The size correction (after Kumagai and Oba) uses a static permittivity of 19 to 24 by axis.", "Where Mo has a partly filled d or f shell, its levels are less sure, since r²SCAN misplaces such a shell.", "The remaining notes are on the crystal's structure and ground state.", "The gap in r²SCAN is typically 20 to 30% too narrow, by our tests."], "structure": {"cell": {"a": 5.247, "b": 5.031, "c": 5.06}, "sites": [["Hf", "4a", 0.0325, 0.233, 0], ["O", "4a", 0.133, 0.43, 0.3602], ["O", "4a", 0.2321, 0.9611, 0.7499]], "relaxed_in": "r²SCAN", "starting_structure": "a calculated one from the Materials Project"}, "values": {"host_band_gap_eV": 6.08, "stable_charges": [2, 1, 0, -1, -2, -3, -4], "transition_levels": [{"charges": "+2/+1", "above_valence_band_eV": 2.34, "below_conduction_band_eV": 3.74}, {"charges": "+1/0", "above_valence_band_eV": 2.68, "below_conduction_band_eV": 3.4}, {"charges": "0/-1", "above_valence_band_eV": 3.98, "below_conduction_band_eV": 2.1}, {"charges": "-1/-2", "above_valence_band_eV": 5.18, "below_conduction_band_eV": 0.9}, {"charges": "-2/-3", "above_valence_band_eV": 5.26, "below_conduction_band_eV": 0.82}, {"charges": "-3/-4", "above_valence_band_eV": 5.45, "below_conduction_band_eV": 0.64}], "formation_energy_with_fermi_level_at_valence_band_top_eV": {"+2": -4.2, "+1": -1.85, "0": 0.83, "-1": 4.81, "-2": 9.99, "-3": 15.25, "-4": 20.7}, "formation_energy_with_fermi_level_in_mid_gap_eV": 0.83, "growth_for_these_energies": {"favours_the_defect": "most", "chemical_potentials_from_elements_at_0_K_eV": {"Mo": 0.0, "Hf": -5.01}, "in_equilibrium_with": ["solid MoO₂ from the Materials Project"]}, "unpaired_electrons": {"+2": 0, "+1": 1, "0": 2, "-1": 3, "-2": 2, "-3": 1, "-4": 0}, "capture_of_a_carrier": {"charge_before": 1, "captures": "electron", "zero_phonon_line_eV": 3.4, "relaxation_energy_eV": 0.93, "mean_phonon_energy_meV": 77, "huang_rhys_factor": 12.1, "classical_barrier_to_nonradiative_capture_eV": 1.65, "emission_peak_if_radiative_eV": 2.48, "emission_width_at_300_K_eV": 0.66}}, "ground_state": {"method": "r²SCAN", "program": "our DFT code", "energy_above_hull_meV_per_atom": 20, "magnetic_order": "none"}, "notes_on_the_results": {"notes": ["Aligned by the mean electrostatic potential, HSE06's valence-band top lies 0.71 eV below r²SCAN's, and its conduction-band bottom 0.47 eV above r²SCAN's, whose gap is 4.90 eV with the supercell's settings. These values leave out spin–orbit coupling, which narrows the ground state's gap by 0.05 eV. Unless it is said below, a deep level stays put while those edges move, so its depth changes by that edge's shift.", "The formation energies and levels are from single points in our DFT code with r²SCAN, at the same k-point, on the structures that VASP relaxed: the perfect cell's and the defect's at charges of +2, +1, 0, −1, −2, −3 and −4. The elements' energies are our DFT code's too, as the chemical potentials are. The structures, the spins, the orbitals that decide which states count, the changes in the larger supercell and the relaxation that follows a capture are VASP's. So are r²SCAN's own gap and band edges above, and the energy by which the perfect crystal traps a carrier, which therefore compares only roughly with the energies here.", "With r²SCAN, VASP also relaxed the states that are stable or nearly so in a larger supercell, of 192 atoms whose images lie 14.3 Å apart, and corrected them likewise. That changed their energies by +0.03 eV at +2, −0.01 eV at +1, 0.00 eV at 0, 0.00 eV at −1, +0.04 eV at −2, +0.08 eV at −3 and +0.06 eV at −4. The results include those changes, while the structures, the relaxation that follows a capture and any other state's energy are the first cell's. Counting from the valence-band top, the first cell alone gave (+2/+1) at 2.39 eV; (+1/0) at 2.67 eV; (0/−1) at 3.98 eV; (−1/−2) at 5.14 eV; (−2/−3) at 5.22 eV; (−3/−4) at 5.47 eV.", "At a charge of +2, it has 7 O at 1.80 to 2.22 Å, where Hf had 7 O at 2.03 to 2.24 Å. At a charge of +1, with one unpaired electron and 88% of the atoms' spin on one Mo, it has 7 O at 1.92 to 2.23 Å, where Hf had 7 O at 2.03 to 2.24 Å. At a charge of 0, with two unpaired electrons and 91% of the atoms' spin on one Mo, it has 7 O at 2.04 to 2.28 Å, where Hf had 7 O at 2.03 to 2.24 Å. At a charge of −1, with three unpaired electrons and 90% of the atoms' spin on one Mo, it has 6 O at 2.07 to 2.32 Å, where Hf had 7 O at 2.03 to 2.24 Å (of which 1 O is now 2.68 Å away). At a charge of −2, with two unpaired electrons and 87% of the atoms' spin on one Mo, it has 6 O at 2.09 to 2.26 Å, where Hf had 7 O at 2.03 to 2.24 Å (of which 1 O is now 2.96 Å away), and lies 0.5 Å off the site.", "At a charge of +1 the defect can capture an electron from the conduction-band bottom, which frees 3.40 eV. The atoms then move, by 1.7 amu^½ Å in mass-weighted distance, and give 0.93 eV to phonons, so the emission peaks at 2.48 eV. Of that relaxation, 0.31 eV is the correction for the cell's size, mostly for the ions' polarisation beyond it. The motion and its forces are only those within the cell. By the forces that set off that motion, the phonons' mean energy is 77 meV, and so the Huang–Rhys factor is 12. That makes the band 0.63 eV wide at half its height in the cold, and 0.66 eV at 300 K. The two states' parabolas cross 1.7 eV up, which is the classical barrier to capture without light. Any error in HSE06's gap passes into these energies. Stiff modes rule the phonons' mean energy, so the Huang–Rhys factor is a lower bound. This isn't the light of a transition within Mo's own d or f shells, which wasn't calculated. The electron is taken from its band's edge, though by this method it first traps itself in this crystal, by 0.36 eV, which would lower the zero-phonon line by as much. In our tests in GaN, this method's emission peaks were 0.15 to 0.9 eV too low.", "O₂ is taken as no richer than at 1000 K and 1 bar, and all else is at 0 K. With the Fermi level less than 2.10 eV above the valence-band top, or less than 1.28 eV below the conduction-band bottom, its energy is below zero, so it would form until it had pushed the Fermi level back.", "The charges −2 and −3 are stable by 0.09 eV at most, which is within this method's error, so they may not all be stable. Its structure at a charge of −3 and −4 isn't described here, and may differ by bonds that are broken or made. Each charge's spin was chosen at a k-point that splits degenerate levels, and in PBEsol unless another came close there, so a higher one may be the true one. Only the nearest neighbours are listed, so longer bonds may be left out. HSE06 often makes so wide a gap too narrow, by a few tenths of an eV or, in the widest, by over 2 eV, so levels may lie further from one edge or both than is given, and one just inside the true gap may be missed. The edges' error also passes into the formation energies of charged states, and of those with a shallow or localised carrier.", "The functionals r²SCAN, HSE06 and DD-RSH-CAM agree that this defect can turn positive (a donor level) or negative (an acceptor level), but not on its charges: in r²SCAN and HSE06 it is stable at a charge of +2, +1, 0, −1, −2, −3 and −4; in DD-RSH-CAM at +2, +1, 0, −1, −2 and −4. A level counts here however deep it is, and needn't dope the crystal. Further charges may be stable in DD-RSH-CAM. Of the levels that can be compared, (0/−1) differs most: r²SCAN, HSE06 and DD-RSH-CAM put it 65%, 63% and 59% of the way up their gaps, and differ by 6% of the gap. These results aren't independent: each hybrid starts from r²SCAN's structures and spins and tries no other charge, and r²SCAN takes HSE06's band edges. The programs differ too, since r²SCAN's energies are our DFT code's and a hybrid's are VASP's, which can account for part of any disagreement. In r²SCAN, the two programs put this defect's levels up to 0.09 eV apart, or 1.4% of the gap.", "The remaining notes are on the crystal's structure and ground state.", "The crystal lies 20 meV per atom above another structure of this formula, a measured one (COD 1528988) in space group P2_1/c."]}, "run_times": {"this_property": ["Our DFT code, r²SCAN single point, 9 runs: from 13 s (12 atoms, 96 k-points) to 2.6 min (96 atoms, 1 k-point, spin-polarised, charged cell) on 4 vCPUs, summing to 14 min.", "Our DFT code, HSE06 single point with band energies (12 atoms, 36 k-points, bands at 10 k-points): 60 s on 16 vCPUs (AMD EPYC).", "Our DFT code, r²SCAN single point with band energies (12 atoms, 128 k-points, bands at 4 k-points): 17 s on 4 vCPUs (AMD EPYC).", "Our DFT code, r²SCAN DFPT Γ-point phonons, permittivity and Born charges with their ground state (12 atoms, 96 k-points, further k-points of its own for the field's response): 32 s on 16 vCPUs (AMD EPYC).", "pydefect, finite-size charge corrections, 58 runs: 2 to 3 s each on 4 vCPUs, summing to 2.2 min.", "Its runs, timed or not, include those on the perfect crystal, and any on an element, but not those behind its hull of competing phases."]}}